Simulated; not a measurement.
{"formula": "Sr2CrSnO6", "space_group": "C2/m", "property": "infrared spectrum", "method": {"name": "r²SCAN+U (U = 1 eV on Cr), from the harmonic vibrations at Γ and the Born charges, with those charges from Berry phases, and with the electronic permittivity in HSE06", "program": "dft", "known_error": "In our tests of r²SCAN on 200 measured infrared and Raman lines of 41 crystals, half of the frequencies were within 1.6% and nine in ten within 7%, soft ones worst, but no intensity was compared with a measurement; none of those tests was on a magnet."}, "notes": ["In our tests HSE06's electronic permittivity was 5% below the measured one in MnO, and 7 to 25% below PBEsol+U's in four oxides.", "By symmetry, the optical modes are 7Ag + 5Bg, seen in Raman spectra alone; and 6Au + 9Bu, seen in infrared spectra alone.", "Only a few kinds of bond are examined in naming a mode's motion, so it may also stretch others.", "The lines are at their harmonic, transverse frequencies. Stability away from Γ wasn't calculated. Intensities are areas, averaged over directions and for a mole of the formula as it's written. A relative one has the largest as 100, and is null where symmetry forbids the line. Brackets give the direction of the field that is absorbed. Only the main shares of the kinetic energy are given.", "The values leave out spin–orbit coupling.", "The remaining notes are on the crystal's structure and ground state.", "r²SCAN+U can choose the wrong magnetic order, or give one to a crystal that really has none.", "With a U, an order of the d orbitals can distort a crystal far more than it really does."], "caution": "Some of these results are doubtful; see the notes after them.", "structure": {"cell": {"a": 9.666, "b": 5.528, "c": 5.58, "beta": 124.83}, "sites": [["Sr", "4i", 0.2509, 0, 0.7535], ["Cr", "2a", 0, 0, 0], ["Sn", "2d", 0, 0.5, 0.5], ["O", "4i", 0.2466, 0, 0.298], ["O", "8j", 0.0268, 0.241, 0.7879]], "relaxed_in": "r²SCAN+U (U = 1 eV on Cr)", "starting_structure": "a calculated one from the Alexandria database"}, "values": {"infrared_active_lines": 15, "strongest_line_cm-1": 242, "its_intensity_km_per_mol": 1973, "total_intensity_km_per_mol": 12223, "highest_polar_longitudinal_frequency_cm-1": 784, "lines": [{"frequency_cm-1": 55, "symmetry": "Bg", "relative_intensity": null, "raman_active": true, "kinetic_energy": "O 100%"}, {"frequency_cm-1": 65, "symmetry": "Bg", "relative_intensity": null, "raman_active": true, "kinetic_energy": "O 96%"}, {"frequency_cm-1": 140, "symmetry": "Bg", "relative_intensity": null, "raman_active": true, "kinetic_energy": "Sr 95%"}, {"frequency_cm-1": 142, "symmetry": "Ag", "relative_intensity": null, "raman_active": true, "kinetic_energy": "Sr 99%"}, {"frequency_cm-1": 143, "symmetry": "Au (∥ b)", "relative_intensity": 19, "raman_active": false, "kinetic_energy": "Sr 59%, O 22%"}, {"frequency_cm-1": 148, "symmetry": "Ag", "relative_intensity": null, "raman_active": true, "kinetic_energy": "Sr 78%, O 22%"}, {"frequency_cm-1": 154, "symmetry": "Bu (⊥ b)", "relative_intensity": 15, "raman_active": false, "kinetic_energy": "Sr 60%, O 17%, Sn 17%"}, {"frequency_cm-1": 167, "symmetry": "Bu (⊥ b)", "relative_intensity": 9, "raman_active": false, "kinetic_energy": "Sr 59%, Sn 21%"}, {"frequency_cm-1": 186, "symmetry": "Ag", "relative_intensity": null, "raman_active": true, "kinetic_energy": "O 77%, Sr 23%"}, {"frequency_cm-1": 225, "symmetry": "Au (∥ b)", "relative_intensity": 71, "raman_active": false, "kinetic_energy": "O 84%"}, {"frequency_cm-1": 242, "symmetry": "Bu (⊥ b)", "relative_intensity": 100, "raman_active": false, "kinetic_energy": "O 70%, Sn 24%"}, {"frequency_cm-1": 242, "symmetry": "Au (∥ b)", "relative_intensity": 22, "raman_active": false, "kinetic_energy": "O 78%, Sn 21%"}, {"frequency_cm-1": 279, "symmetry": "Au (∥ b)", "relative_intensity": 14, "raman_active": false, "kinetic_energy": "O 94%"}, {"frequency_cm-1": 280, "symmetry": "Bu (⊥ b)", "relative_intensity": 42, "raman_active": false, "kinetic_energy": "O 52%, Sn 44%"}, {"frequency_cm-1": 316, "symmetry": "Bu (⊥ b)", "relative_intensity": 9, "raman_active": false, "kinetic_energy": "O 79%"}, {"frequency_cm-1": 360, "symmetry": "Au (∥ b)", "relative_intensity": 18, "raman_active": false, "kinetic_energy": "Cr 76%, Sn 20%"}, {"frequency_cm-1": 370, "symmetry": "Bu (⊥ b)", "relative_intensity": 31, "raman_active": false, "kinetic_energy": "Cr 70%, O 15%"}, {"frequency_cm-1": 378, "symmetry": "Bu (⊥ b)", "relative_intensity": 34, "raman_active": false, "kinetic_energy": "Cr 74%, O 19%"}, {"frequency_cm-1": 379, "symmetry": "Bg", "relative_intensity": null, "raman_active": true, "kinetic_energy": "O 99%"}, {"frequency_cm-1": 409, "symmetry": "Ag", "relative_intensity": null, "raman_active": true, "kinetic_energy": "O 100%"}, {"frequency_cm-1": 430, "symmetry": "Ag", "relative_intensity": null, "raman_active": true, "kinetic_energy": "O 100%"}, {"frequency_cm-1": 486, "symmetry": "Bg", "relative_intensity": null, "raman_active": true, "kinetic_energy": "O 100%", "motion": "stretches Cr–O"}, {"frequency_cm-1": 555, "symmetry": "Ag", "relative_intensity": null, "raman_active": true, "kinetic_energy": "O 100%", "motion": "stretches Cr–O"}, {"frequency_cm-1": 582, "symmetry": "Au (∥ b)", "relative_intensity": 90, "raman_active": false, "kinetic_energy": "O 97%", "motion": "stretches Cr–O"}, {"frequency_cm-1": 601, "symmetry": "Bu (⊥ b)", "relative_intensity": 68, "raman_active": false, "kinetic_energy": "O 95%", "motion": "stretches Cr–O"}, {"frequency_cm-1": 608, "symmetry": "Bu (⊥ b)", "relative_intensity": 78, "raman_active": false, "kinetic_energy": "O 96%", "motion": "stretches Cr–O"}, {"frequency_cm-1": 791, "symmetry": "Ag", "relative_intensity": null, "raman_active": true, "kinetic_energy": "O 100%", "motion": "stretches Cr–O"}]}, "ground_state": {"method": "r²SCAN+U", "program": "dft", "energy_above_hull_meV_per_atom": 51, "magnetic_order": "ferromagnetic"}, "notes_on_the_results": {"notes": ["The second strongest line, at 582 cm⁻¹, is 90% as strong as the strongest, so a small error could make them change places.", "The Born charges, as means over directions and each element's atoms, are 2.52 for Sr, 5.48 for Cr, 5.40 for Sn and −2.65 for O. A line's dipole needn't follow from the mean Born charges, since their principal values run from 4.25 to 6.13 for Cr and from −4.61 to −1.62 for O.", "The remaining notes are on the crystal's structure and ground state.", "The crystal's relaxation began in space group Fm-3m with 10 atoms in the primitive cell, and didn't keep that symmetry.", "In our tests on oxides of tetravalent or pentavalent Cr, so narrow a gap in r²SCAN with a U was typically a quarter of HSE06's. So it may be several times too narrow, though the only one that we could set against measurement was too wide."]}, "run_times": {"this_property": ["r²SCAN+U finite-difference Γ-point phonons with their ground state (10 atoms, 300 k-points, spin-polarised): 6.3 min on 16 vCPUs (Intel Xeon).", "r²SCAN+U single point with Berry-phase polarisation, 19 runs (10 atoms, 7×7×7 k-mesh, spin-polarised): 9 to 80 s each on 16 vCPUs, summing to 13 min.", "HSE06 single point (10 atoms, 4×4×4 k-mesh, spin-polarised): 2.2 min on 16 vCPUs (Intel Xeon).", "HSE06 DFPT permittivity and Born charges with their ground state (10 atoms, 4×4×4 k-mesh, further k-points of its own for the field's response, spin-polarised): 17 min on 16 vCPUs (Intel Xeon).", "Together these used 10 vCPU-hours."]}}